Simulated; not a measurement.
{"formula": "ThCmO4", "space_group": "I4_1/amd", "property": "effective masses", "method": {"name": "r²SCAN without spin–orbit coupling or phonons, as the bare bands' conductivity masses, averaged over each edge's carriers at 300 K", "program": "The DFT code and BoltzTraP2 26.3.1", "known_error": "We have no test on magnets or on bands as narrow as its electrons', whose masses depend strongly on the functional, and whose real carriers often hop as small polarons."}, "notes": ["A carrier's mass is the harmonic mean over directions.", "The distance to the next band is the least at one k-point, among the states within 0.1 eV of the edge.", "The moments are held in their order, which a real crystal may have lost at 300 K. Another order, even of nearly the same energy, can halve or double a heavy mass.", "In reality an actinide's 5f bands are much changed by spin–orbit coupling and by correlation, which are left out, so the figures for any edge that is made of them are only a rough guide.", "Coordinates of k are in the reciprocal axes of the conventional cell.", "The remaining notes are on the crystal's structure and ground state.", "Nearly all the compounds of Cm from which the hull is built are copies of like elements' compounds, so a missing competing phase is likelier than usual.", "A partly filled 5f shell has several states in r²SCAN, and a calculation can end in one that is up to 0.1 eV per atom above the lowest, with another gap and another ranking of the magnetic orders.", "The ground state's moments on curium are the spins alone, without the orbital moments that spin–orbit coupling brings. The real moments on curium, and their order, may be quite different, or they may vanish.", "r²SCAN puts the filled 5f levels of curium too high and the empty ones too low, so the real gap may be much wider than r²SCAN's, as it was by 1.5 to 2 eV in our tests of three dioxides.", "r²SCAN can choose the wrong magnetic order, or give one to a crystal that really has none."], "caution": "Some of these results are doubtful; see the notes after them.", "values": {"electron_mass_mₑ": 8.0, "electron_masses_by_direction_mₑ": {"in the ab plane": 5.9, "along c": 29}, "electron_density_of_states_mass_mₑ": 12, "effective_density_of_conduction_states_at_300_K_per_cm3": 1.1e+21, "conduction_bottom_at": "zone-boundary point k = (0.5, 0.5, 0.5)", "distance_to_the_next_conduction_band_of_its_spin_eV": 2.76, "hole_mass_mₑ": 1.7, "hole_masses_by_direction_mₑ": {"in the ab plane": 1.4, "along c": 3.2}, "hole_density_of_states_mass_mₑ": 4.9, "effective_density_of_valence_states_at_300_K_per_cm3": 2.7e+20, "valence_top_at": "near k = (0.57, 0, 0)", "distance_to_the_next_valence_band_of_its_spin_eV": 0.0}, "structure": {"origin_choice": 2, "cell": {"a": 5.503, "c": 11.015}, "sites": [["Th", "4a", 0, 0.75, 0.125], ["Cm", "4b", 0, 0.25, 0.375], ["O", "16f", 0.2557, 0, 0]], "relaxed_in": "r²SCAN", "starting_structure": "a guess, made by putting other elements into another crystal's structure, with its cell estimated from like compounds, by learned potentials and a fit to DFT's volumes"}, "ground_state": {"method": "r²SCAN", "program": "dft", "energy_above_hull_meV_per_atom": 22, "magnetic_order": "antiferromagnetic"}, "notes_on_the_results": {"notes": ["The gap of these bands, 0.41 eV, is well under HSE06's, 1.33, so their edges may be other states than the real ones, or have other shapes."]}, "run_times": {"this_property": ["r²SCAN single point with band energies, 5 runs (12 atoms, 245 k-points, spin-polarised): from 31 s (bands at 46 k-points) to 97 s (bands at 320 k-points) on 16 vCPUs (Intel Xeon), summing to 5.0 min.", "BoltzTraP2, band interpolation and Boltzmann transport (12 atoms, 8 bands, 521 irreducible k-points): 7 s on 4 vCPUs (AMD EPYC).", "Together these used 80 vCPU-minutes."]}}